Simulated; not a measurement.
{"film": "amorphous Ga–Zn oxide (Ga:Zn = 1:5)", "defect": "none", "method": "Plane-wave PAW DFT in VASP 6.6.1, with the potentials In_d, Ga_d_GW, Zn, O and H, at 450 eV, in a periodic amorphous cell of about 72 metal atoms, made self-consistent at the one k-point (¼, ¼, ¼). Each run begins with a rough one in PBEsol, which in a charged cell gives a BRMIX warning, as it starts from neutral atoms. Every run is a single point at a structure that r²SCAN relaxed in our DFT code, in a cell that a learned potential had quenched. r²SCAN and LAK are meta-GGAs, and HSE06 is a screened hybrid. A shift is a core electron's binding energy, as XPS sees it, less its element's mean in the perfect cell. An initial-state shift has no hole, and is that of the depth of r²SCAN's 1s level, for the metals too. A shift with the hole comes from the cost in total energy of taking an electron from one atom's O 1s, In 3d, Ga 2p or Zn 2p shell and out of the cell, while the valence electrons relax, without spin, and the atoms and the other core electrons are held. That cost less the 1s level's depth is set against its mean over eight O, or two atoms of that metal, drawn at random from the perfect cell, and the difference is added to the initial-state shift. So a cell's drawn atoms of one element have the same mean shift in every method, and the methods' agreement on the metals is partly by construction. The crystals were relaxed in r²SCAN in VASP, and then run likewise. In, Ga and Zn count as bonded to O within 2.65, 2.35 and 2.5 Å, and to H within 2.45, 2.2 and 2.25, and H to O within 1.3.", "film's_making": "The film is modelled by 7 cubic, periodic and stoichiometric cells of 150 atoms, with no surface and no hydrogen of their own. A learned potential cooled each from a melt, at 30 K/ps from 1,900 to 700 K, at no pressure. Most compositions were cooled more slowly, but those like this one then tend to crystallise. 1 more of this film's cells was dropped for beginning to crystallise. r²SCAN relaxed the cells to zero pressure, though a cube keeps a shear stress of about 1 GPa, and aged them: it put a vacancy (neutral, and +2) or a proton at each O, or a hydride beside each metal atom, relaxed, undid that and relaxed again, and kept any form that was over 0.04 eV lower with no O–O or metal–metal bond. A wider search can still find lower ones. A sputtered or ALD film isn't made so, and its structure may differ.", "known_errors": "An initial-state shift can have the wrong sign beside a defect: in our first 450 or so defects, r²SCAN's hole added 0.4 to 1.0 eV at a hydroxyl, and took 0.3 to 1.0 eV from a metal with trapped electrons, 0.2 ± 0.1 from a hydride's metal and 0.1 ± 0.2 from an O beside a vacancy. Beside a charged defect that was alone, with no free carriers, the shifts would be roughly 0.2 eV higher for each positive charge and lower for each negative one, which can be 100% of them, and that isn't added. The few drawn atoms leave the zero of the shifts with a hole unsure by about 0.04 eV, or 8% of a shift of 0.5 eV. In five defects' cells, a cutoff of 600 eV or four k-points moved r²SCAN's shifts by at most 0.01 eV, or 2% of their mean size. Between gases, such shifts were within about 5% of those of PySCF with all electrons, though each metal had only two or three gases. No larger cell was tried, and no second code has repeated a film.", "lab_check": "Against hydroxyls' measured O 1s shifts in eight crystalline hydroxides and oxyhydroxides, r²SCAN's were 14% (0.16 eV) off on average, mostly too small, which passes our bar of 25%. LAK's and HSE06's were 12% off. In amorphous InGaZnO₄, ZnGa₂O₄ and ZnAl₂O₄, seven separations of O 1s from a metal's line, less the same in that metal's own oxide, were 92% (0.23 eV) off in r²SCAN, which misses that bar, though the sources themselves scatter by 0.1 to 0.3 eV. The shifts of metal–metal bonds in GaSe and InSe had the right sign and were 33% too small, but are too few for a test. No shift at a vacancy or a hydride was checked.", "series": "XPS shifts: perfect cells of amorphous Ga–Zn oxide (Ga:Zn = 1:5)", "cell": {"name": "cell 6", "atoms": "Ga12 Zn60 O78", "side_Å": 12.24, "film's_density_g/cm³": 5.27}, "atoms": [{"line": "Ga 2p of atom 0", "neighbours": "O at 1.81, 1.86, 1.86 and 1.87 Å; nearest metal Zn at 2.73 Å", "initial-state_shift_in_r²SCAN_eV": 0.08, "shift_with_the_hole_eV": {"r²SCAN": 0.08, "LAK": 0.08, "HSE06": 0.08}}, {"line": "Ga 2p of atom 9", "neighbours": "O at 1.81, 1.82, 1.86 and 1.87 Å; nearest metal Zn at 2.91 Å", "initial-state_shift_in_r²SCAN_eV": -0.15, "shift_with_the_hole_eV": {"r²SCAN": -0.14, "LAK": -0.15, "HSE06": -0.15}}, {"line": "Zn 2p of atom 31", "neighbours": "O at 1.92, 1.96, 2.00 and 2.08 Å; nearest metal Zn at 2.99 Å", "initial-state_shift_in_r²SCAN_eV": -0.17, "shift_with_the_hole_eV": {"r²SCAN": -0.16, "LAK": -0.16, "HSE06": -0.17}}, {"line": "Zn 2p of atom 53", "neighbours": "O at 1.92, 1.94, 1.96 and 2.05 Å; nearest metal Ga at 2.73 Å", "initial-state_shift_in_r²SCAN_eV": 0.15, "shift_with_the_hole_eV": {"r²SCAN": 0.15, "LAK": 0.15, "HSE06": 0.15}}, {"line": "O 1s of atom 74", "neighbours_(and_how_many_O_each_metal_has)": "Zn at 1.92 Å (4 O), Zn at 1.94 Å (4 O), Zn at 1.99 Å (4 O), Zn at 2.03 Å (4 O)", "initial-state_shift_in_r²SCAN_eV": 0.36, "shift_with_the_hole_eV": {"r²SCAN": 0.4, "LAK": 0.39, "HSE06": 0.4}}, {"line": "O 1s of atom 89", "neighbours_(and_how_many_O_each_metal_has)": "Zn at 1.95 Å (4 O), Zn at 1.96 Å (4 O), Zn at 2.01 Å (4 O), Zn at 2.07 Å (4 O)", "initial-state_shift_in_r²SCAN_eV": -0.02, "shift_with_the_hole_eV": {"r²SCAN": -0.07, "LAK": -0.08, "HSE06": -0.09}}, {"line": "O 1s of atom 90", "neighbours_(and_how_many_O_each_metal_has)": "Zn at 1.92 Å (4 O), Ga at 1.96 Å (5 O), Zn at 2.05 Å (4 O), Zn at 2.11 Å (4 O)", "initial-state_shift_in_r²SCAN_eV": 0.04, "shift_with_the_hole_eV": {"r²SCAN": 0.07, "LAK": 0.08, "HSE06": 0.07}}, {"line": "O 1s of atom 95", "neighbours_(and_how_many_O_each_metal_has)": "Zn at 1.94 Å (4 O), Zn at 1.97 Å (5 O), Zn at 1.99 Å (4 O), Zn at 2.06 Å (4 O)", "initial-state_shift_in_r²SCAN_eV": 0.06, "shift_with_the_hole_eV": {"r²SCAN": 0.05, "LAK": 0.05, "HSE06": 0.04}}, {"line": "O 1s of atom 97", "neighbours_(and_how_many_O_each_metal_has)": "Zn at 1.96 Å (4 O), Zn at 1.97 Å (4 O), Zn at 2.04 Å (4 O), Zn at 2.05 Å (4 O)", "initial-state_shift_in_r²SCAN_eV": 0.54, "shift_with_the_hole_eV": {"r²SCAN": 0.43, "LAK": 0.44, "HSE06": 0.45}}, {"line": "O 1s of atom 118", "neighbours_(and_how_many_O_each_metal_has)": "Ga at 1.86 Å (5 O), Ga at 1.90 Å (4 O), Zn at 2.04 Å (4 O), Zn at 2.17 Å (4 O)", "initial-state_shift_in_r²SCAN_eV": 0.77, "shift_with_the_hole_eV": {"r²SCAN": 0.91, "LAK": 0.92, "HSE06": 0.98}}, {"line": "O 1s of atom 119", "neighbours_(and_how_many_O_each_metal_has)": "Zn at 1.87 Å (4 O), Zn at 1.91 Å (4 O), Zn at 2.01 Å (4 O), Zn at 2.02 Å (4 O)", "initial-state_shift_in_r²SCAN_eV": 0.04, "shift_with_the_hole_eV": {"r²SCAN": 0.15, "LAK": 0.14, "HSE06": 0.13}}, {"line": "O 1s of atom 122", "neighbours_(and_how_many_O_each_metal_has)": "Ga at 2.03 Å (5 O), Zn at 2.03 Å (4 O), Zn at 2.07 Å (4 O), Zn at 2.12 Å (4 O)", "initial-state_shift_in_r²SCAN_eV": 0.12, "shift_with_the_hole_eV": {"r²SCAN": -0.03, "LAK": -0.02, "HSE06": -0.04}}], "initial-state_shifts_of_all_its_atoms_in_r²SCAN_eV": {"Ga": {"atoms": 12, "standard_deviation": 0.24, "least": -0.56, "most": 0.46, "mean_by_neighbours,_where_three_or_more_have_them": {"the 8 with 4 O": -0.06, "the 4 with 5 O": 0.12}}, "Zn": {"atoms": 60, "standard_deviation": 0.23, "least": -0.45, "most": 0.6, "mean_by_neighbours,_where_three_or_more_have_them": {"the 55 with 4 O": 0.02, "the 5 with 5 O": -0.16}}, "O": {"atoms": 78, "standard_deviation": 0.33, "least": -0.55, "most": 0.97, "mean_by_neighbours,_where_three_or_more_have_them": {"the 3 with Ga2Zn2": 0.24, "the 13 with GaZn2": -0.29, "the 26 with GaZn3": 0.16, "the 30 with Zn4": -0.01}}}, "mean_binding_energy_of_O_1s_less_a_metal_line's,_less_the_same_in_its_crystalline_oxide_eV": {"Ga 2p, against β-Ga₂O₃": {"r²SCAN": -0.22, "LAK": -0.2, "HSE06": -0.25}, "Zn 2p, against ZnO": {"r²SCAN": -0.42, "LAK": -0.4, "HSE06": -0.41}}, "mean_seconds_for_one_hole_on_16_vCPUs,_with_the_last_two_starting_from_r²SCAN's_orbitals": {"the start in PBEsol": 222, "r²SCAN": 232, "LAK": 314, "HSE06": 2284}, "run_times": ["r²SCAN ground state, with core levels and field gradients, in VASP (150 atoms): 452 s on 16 vCPUs (AMD EPYC).", "single points with a core hole in r²SCAN, then LAK, then HSE06, in VASP, 12 runs (150 atoms): 2,310 to 3,751 s each on 16 vCPUs (AMD EPYC, Intel Xeon).", "LAK ground state, with core levels and field gradients, in VASP (150 atoms): 452 s on 16 vCPUs (Intel Xeon).", "HSE06 ground state, with core levels and field gradients, in VASP (150 atoms): 2,815 s on 16 vCPUs (Intel Xeon)."]}